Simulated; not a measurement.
{"formula": "C4H14CaN2O7", "space_group": "P-1", "property": "relaxed structure and formation energy", "method": {"name": "r²SCAN+rVV10", "program": "dft", "known_error": "On molecular and organic crystals with hydrogen in our tests, none with a Hubbard U, it put 14 formation energies 0.1 eV per atom below their measured enthalpies, and made volumes 5% too small, on average. Its competing phases and elements may have used any of our builds. Put on one zero, their energies agreed within 0.13 meV per atom in nine of ten, but about one magnetic run in fifty ended in another state."}, "notes": ["The hull is built from a list of measured and predicted phases of these elements, in the same method. Most of those were relaxed by a learned potential and then loosely by DFT, which in a few left the potential's cell as it was.", "The formation energy leaves out zero-point energy, which matters with so much hydrogen, and in our tests those of compounds rich in N–H bonds lay 0.06 to 0.19 eV per atom below their measured enthalpies.", "An organic compound can lie far above the hull and still keep, since its bonds change only over high barriers.", "The groups are judged by their atoms' distances, and leave out bonds to metals.", "A label such as C1 counts that element's sites, in the structure's order.", "The formation energy is relative to fcc Ca, graphite, O₂ molecules, N₂ molecules and H₂ molecules.", "Our list of phases has no other structure of this formula, so none was compared.", "The gap in r²SCAN+rVV10 is typically 20 to 30% too narrow, by our tests."], "caution": "Some of these results are doubtful; see the notes after them.", "structure": {"cell": {"a": 5.936, "b": 9.491, "c": 9.144, "alpha": 82.14, "beta": 88.54, "gamma": 76.95}, "sites": [["Ca", "2i", 0.2181, 0.1137, 0.3866], ["C", "2i", 0.1108, 0.8863, 0.8977], ["C", "2i", 0.0331, 0.2186, 0.0327], ["C", "2i", 0.1628, 0.4727, 0.2847], ["C", "2i", 0.4211, 0.4066, 0.3055], ["O", "2i", 0.0628, 0.9438, 0.7657], ["O", "2i", 0.1526, 0.8622, 0.4708], ["O", "2i", 0.2705, 0.9088, 0.9717], ["O", "2i", 0.4006, 0.7708, 0.2349], ["O", "2i", 0.3936, 0.056, 0.6354], ["O", "2i", 0.4412, 0.5176, 0.7484], ["O", "2i", 0.4782, 0.2792, 0.3747], ["N", "2i", -0.0237, 0.619, 0.6334], ["N", "2i", 0.2566, 0.1893, 0.1072], ["H", "2i", -0.0656, 0.3282, 0.048], ["H", "2i", 0.1296, 0.5854, 0.3099], ["H", "2i", -0.0268, 0.6097, 0.5242], ["H", "2i", 0.2033, 0.824, 0.3778], ["H", "2i", 0.1455, 0.5869, 0.668], ["H", "2i", 0.124, 0.4823, 0.1669], ["H", "2i", 0.0449, 0.2127, 0.9138], ["H", "2i", 0.2758, 0.8063, 0.5413], ["H", "2i", 0.2753, 0.0154, 0.6968], ["H", "2i", 0.3451, 0.8172, 0.134], ["H", "2i", 0.3406, 0.2698, 0.0731], ["H", "2i", 0.4379, 0.1302, 0.6879], ["H", "2i", 0.3595, 0.0992, 0.0721], ["H", "2i", 0.4601, 0.665, 0.2324]], "relaxed_in": "r²SCAN+rVV10", "before_relaxation": {"source": "a measured one from the Crystallography Open Database", "space_group": "P-1", "cell": {"a": 5.763, "b": 9.657, "c": 9.688, "alpha": 82.53, "beta": 89.41, "gamma": 77}, "sites": [["Ca", "2i", 0.2022, 0.1243, 0.3959], ["C", "2i", 0.0866, 0.8787, 0.8841], ["C", "2i", 0.1164, 0.188, 0.0621], ["C", "2i", 0.1487, 0.4663, 0.3088], ["C", "2i", 0.4072, 0.4082, 0.356], ["O", "2i", 0.0953, 0.9089, 0.7538], ["O", "2i", 0.1539, 0.8683, 0.4631], ["O", "2i", 0.2711, 0.8296, 0.9623], ["O", "2i", 0.397, 0.7748, 0.2436], ["O", "2i", 0.4111, 0.0374, 0.6346], ["O", "2i", 0.4533, 0.5112, 0.6842], ["O", "2i", 0.4672, 0.2779, 0.4006], ["N", "2i", 0.0114, 0.6257, 0.6488], ["N", "2i", 0.3162, 0.1675, 0.1569], ["H", "2i", 0.0532, 0.2937, 0.0364], ["H", "2i", 0.0876, 0.5607, 0.3419], ["H", "2i", 0.0966, 0.5886, 0.5726], ["H", "2i", 0.124, 0.849, 0.3831], ["H", "2i", 0.1308, 0.6062, 0.7205], ["H", "2i", 0.1441, 0.4859, 0.2046], ["H", "2i", 0.1722, 0.1504, 0.9733], ["H", "2i", 0.2746, 0.8356, 0.5151], ["H", "2i", 0.287, 0.005, 0.6748], ["H", "2i", 0.33, 0.815, 0.16], ["H", "2i", 0.384, 0.2495, 0.1331], ["H", "2i", 0.403, 0.1274, 0.6566], ["H", "2i", 0.4364, 0.0935, 0.1256], ["H", "2i", 0.49, 0.687, 0.238]]}}, "values": {"formation_energy_eV_per_atom": -0.935, "energy_above_hull_meV_per_atom": 76, "cohesive_energy_eV_per_atom": 4.34, "band_gap_eV": 4.99, "gap_is_direct": false, "least_direct_gap_eV": 5.25, "density_g_per_cm3": 1.62, "volume_Å3_per_atom": 8.88, "magnetic_order": "none", "covalent_groups_of_non_metals_per_formula_unit": {"C2H4NO2": 2, "H2O": 3}, "dimensions_of_bonding": 1, "is_polar": false, "nearest_neighbours_Å": {"O–H": 0.98, "N–H": 1.01, "C–H": 1.09, "C–O": 1.25, "Ca–O": 2.4}, "neighbours": {"Ca": "6 O at 2.40 to 2.52 Å and 2 N at 2.52 and 2.58 Å", "C1 and C4": "2 O at 1.25 to 1.27 Å (124 to 125° apart) and 1 C at 1.52 to 1.53 Å", "C2 and C3": "2 H at 1.09 to 1.10 Å (105 to 108° apart), 1 N at 1.45 to 1.46 Å and 1 C at 1.52 to 1.53 Å (N–C–C 110 to 112°)", "O1 and O7": "1 C at 1.26 to 1.27 Å and 1 Ca at 2.40 to 2.43 Å", "O2 and O5": "2 H at 0.98 to 1.00 Å (103 to 107° apart) and 2 Ca at 2.47 to 2.52 Å (Ca–O–Ca 107 to 109°)", "O3 and O6": "1 C at 1.25 to 1.26 Å", "O4": "2 H at 0.99 and 1.00 Å (108° apart)", "N1 and N2": "2 H at 1.01 to 1.03 Å (104 to 108° apart), 1 C at 1.45 to 1.46 Å and 1 Ca at 2.52 to 2.58 Å", "H1, H2, H6 and H7": "1 C at 1.09 to 1.10 Å", "H3": "1 N at 1.02 Å, facing 1 N at 2.72 Å (N–H···N 134°)", "H4": "1 O at 0.98 Å, facing 1 O at 1.78 Å (O–H···O 156°)", "H5": "1 N at 1.03 Å, facing 1 O at 1.86 Å (N–H···O 174°)", "H8, H9, H10, H12 and H14": "1 O at 0.99 to 1.00 Å, facing 1 O at 1.63 to 1.71 Å (O–H···O 162 to 173°)", "H11": "1 N at 1.01 Å", "H13": "1 N at 1.02 Å, facing 1 O at 2.21 Å (N–H···O 120°)"}, "lowest_mixture_of_other_formulas": [{"formula": "NH3·H2O", "space_group": "Pbca", "share_of_atoms": 0.5, "formation_energy_eV_per_atom": -0.675}, {"formula": "CaCO3·6H2O", "space_group": "C2/c", "share_of_atoms": 0.274, "formation_energy_eV_per_atom": -1.38, "structure_is_from": "the Materials Project"}, {"formula": "CaCO3", "space_group": "Pnma", "share_of_atoms": 0.119, "formation_energy_eV_per_atom": -2.484, "structure_is_from": "the Materials Project"}, {"formula": "C", "share_of_atoms": 0.107}], "energy_above_that_mixture_meV_per_atom": 76}, "measured": ["The calculation began from the structure of COD 2019063 (doi:10.1107/S0108270113015709).", "Measured: volume 9.30 Å³/atom (293 K, diffraction)."], "notes_on_the_results": {"notes": ["DFT reaches this structure both by itself and after a learned potential has taken the relaxation's first steps. No distortion of lower symmetry was looked for, except any that an order of spins or orbitals brings, so the crystal may be unstable against one.", "The crystal's relaxation moved far from the starting structure.", "Through its 6 O and 2 N, Ca shares edges with 2 Ca. That count leaves out C.", "The strongest bonds, judged by their lengths, form chains and separate H₂O groups, and the shortest contact between those is O–H at 1.63 Å. Between atoms other than H it is O–O at 2.62 Å.", "No moments survive from a start with parallel spins.", "The band gap is indirect, from the zone-boundary point k = (0.5, 0, −0.5) to the zone-boundary point k = (0, 0.5, 0). The least direct gap lies at the zone-boundary point k = (0, 0.5, 0). Here k is in the reciprocal axes of the conventional cell."]}, "run_times": {"relaxation_and_ground_state": ["The learned potential PET-MAD, first guess at the structure, which DFT may not use (56 atoms): 85 s on 4 vCPUs (AMD EPYC).", "r²SCAN+rVV10 single point, 2 runs (56 atoms, 16 k-points, spin-polarised): 14 s each on 16 vCPUs (AMD EPYC).", "r²SCAN+rVV10 relaxation, 4 runs (56 atoms): from 26 s (12 k-points, 12 steps) to 46 s (16 k-points, 13 steps) on 16 vCPUs (AMD EPYC), summing to 2.1 min.", "r²SCAN+rVV10 single point with band energies, 3 runs (56 atoms, 24 k-points): from 11 s (bands at 15 k-points) to 27 s (bands at 85 k-points) on 16 vCPUs (AMD EPYC), summing to 58 s.", "Together these used 62 vCPU-minutes."]}}